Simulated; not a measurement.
{"formula": "Cu2GeSeS2", "space_group": "Imm2", "property": "surface energy and work function", "of": {"face": "(0 1 1)", "terminations": ["half a plane of Cu, with Se at 0.45 Å beneath it as cut", "half a plane of Cu, with S at 1.14 Å beneath it as cut"]}, "method": {"name": "r²SCAN on a slab", "program": "dft", "known_error": "In our r²SCAN tests, work functions were 0.2 eV too low on average and up to 0.7 (37 faces of 16 crystals), and five elements' mean surface energies within 21% of measurement; compounds' are untested."}, "notes": ["The surface stress is rough: in our test on one face of a metal, it went from 0.8 to 1.9 N/m with the mesh and the thickness.", "The cut leaves half of one plane on each side, and a face that ends in a whole plane can have very different values.", "The cut breaks 6.3 Cu–S (2.27 to 2.28 Å) and 6.3 Cu–Se (2.46 Å) bonds per nm², for the two new faces together.", "The slab's two sides differ, so its energy and stress are their means, and any pair of numbers is in the order of the terminations.", "The slab is bare and stoichiometric. A learned potential (PET-OMat) chose its cut and starting positions, from which r²SCAN relaxed it, with its middle held. A reconstruction may have been missed, and no other thickness was tried.", "The remaining notes are on the crystal's structure and ground state.", "r²SCAN puts Cu's and Ag's filled d levels too high, so such a compound's gap is typically 0.6 to 1.1 eV too narrow, and can close."], "caution": "Some of these results are doubtful; see the notes after them.", "values": {"mean_surface_energy_J_per_m2": 0.41, "work_function_eV": [4.63, 4.32], "mean_tensile_surface_stress_averaged_over_directions_N_per_m": -0.2, "outer_atoms_move_out_from_slab_middle_A": [{"Cu": -1.0}, {"Cu": -0.93}]}, "structure": {"cell": {"a": 3.83, "b": 11.264, "c": 5.378}, "sites": [["Cu", "4d", 0, 0.323, 0], ["Ge", "2a", 0, 0, 0.057], ["Se", "2b", 0, 0.5, 0.2689], ["S", "4d", 0, 0.1684, 0.2734]], "relaxed_in": "r²SCAN", "starting_structure": "a calculated one, made by putting other elements into a structure from the Materials Project or the Crystallography Open Database and relaxing it with the learned potential PET-OMat", "slab": {"atoms": 36, "thickness_A": 14.6, "surface_cell": {"a": 6.53, "b": 7.66, "gamma": 107.1}}}, "ground_state": {"method": "r²SCAN", "program": "dft", "energy_above_hull_meV_per_atom": 2, "magnetic_order": "none"}, "notes_on_the_results": {"notes": ["Relaxing moves Cu atoms by up to 1.1 Å, so the values are of a face that has rearranged, and may no longer end as it was cut.", "The slab has a gap of 0.11 eV, at whose middle the Fermi level is taken."]}, "run_times": {"this_property": ["The learned potential PET-OMat, first guess at the structure, which DFT may not use (6 atoms): 9 s on 4 vCPUs (AMD EPYC).", "The learned potential PET-OMat, screening and relaxations of candidate slabs, 3 runs (at most 112 atoms): from 29 s (1 face) to 3.1 min (14 faces) on 16 vCPUs (AMD EPYC), summing to 4.6 min.", "r²SCAN relaxation in a fixed cell, 2 runs (cell with vacuum): 88 s (18 atoms, 70 k-points, 5 steps) and 3.8 min (30 atoms, 36 k-points, 6 steps) on 4 vCPUs.", "r²SCAN relaxation in a fixed cell (36 atoms, 30 k-points, cell with vacuum, 6 steps): 77 s on 16 vCPUs (AMD EPYC).", "r²SCAN single point, 3 runs: from 70 s (6 atoms, 1,701 k-points) to 2.9 min (6 atoms, 1,980 k-points) on 4 vCPUs (Intel Xeon), summing to 5.6 min.", "r²SCAN single point (36 atoms, 72 k-points, cell with vacuum): 1.8 min on 16 vCPUs (AMD EPYC).", "r²SCAN single point, 2 runs: 5 s (30 atoms, 81 k-points, cell with vacuum) and 6 s (12 atoms, 1,008 k-points) on one H100 GPU.", "r²SCAN single point with band energies (36 atoms, 72 k-points, bands at 20 k-points, cell with vacuum): 2.2 min on 16 vCPUs (AMD EPYC).", "Together these used 3.4 vCPU-hours and 11 s of an H100.", "These runs were for 3 cuts of its faces together."]}}